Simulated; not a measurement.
{"formula": "Gd2Cu2Cd", "space_group": "P4/mbm", "property": "surface energy and work function", "of": {"face": "(1 1 0)", "terminations": ["2 Cd, with Gd at 0.81 Å beneath it as cut", "Gd, with Cu at 0.58 Å beneath it as cut"]}, "method": {"name": "r²SCAN on a slab", "program": "dft", "known_error": "In our r²SCAN tests on four faces of Fe and Ni, work functions were 0.25 to 1.0 eV too low, and Fe's mean surface energy matched measurement; other magnets' are untested."}, "notes": ["The slab was started in the crystal's magnetic order, and no other was tried at the face.", "The surface stress is rough: in our test on one face of a metal, it went from 0.8 to 1.9 N/m with the mesh and the thickness.", "The moments are sizes, for each element's outermost atoms, however deep those lie. Each is within a sphere whose radius is about 0.4 of its atom's shortest bond, so a change in that bond at the face changes the value by that alone.", "The cut breaks 19.8 Gd–Cd (3.37 Å), 9.9 Cu–Cd (3.00 Å) and 9.9 Gd–Cu (2.90 Å) bonds per nm², for the two new faces together.", "The slab's two sides differ, so its energy and stress are their means, and any pair of numbers is in the order of the terminations.", "The slab is bare and stoichiometric. A learned potential (PET-OMat, with Tb for Gd) chose its cut and starting positions, from which r²SCAN relaxed it, with its middle held. A reconstruction may have been missed, and no other thickness was tried.", "The remaining notes are on the crystal's structure and ground state.", "r²SCAN can choose the wrong magnetic order in a metal."], "values": {"mean_surface_energy_J_per_m2": 1.22, "work_function_eV": [3.78, 3.16], "mean_tensile_surface_stress_averaged_over_directions_N_per_m": 0.4, "outer_atoms_move_out_from_slab_middle_A": [{"Cd": -0.28}, {"Gd": -0.2}], "moment_within_spheres_of_topmost_atoms_μB": [{"Gd": 7.29}, {"Gd": 7.2}], "their_moment_within_spheres_in_the_crystal_μB": [{"Gd": 7.18}, {"Gd": 7.18}]}, "structure": {"cell": {"a": 7.525, "c": 3.798}, "sites": [["Gd", "4g", 0.1742, 0.6742, 0], ["Cu", "4h", 0.3807, 0.8807, 0.5], ["Cd", "2b", 0, 0, 0.5]], "relaxed_in": "r²SCAN", "starting_structure": "a calculated one from the Open Quantum Materials Database", "slab": {"atoms": 20, "thickness_A": 10.6, "surface_cell": {"a": 3.8, "b": 10.64, "gamma": 90.0}}}, "ground_state": {"method": "r²SCAN", "program": "dft", "energy_above_hull_meV_per_atom": 11, "magnetic_order": "ferromagnetic"}, "notes_on_the_results": {"notes": ["Another cut of this face gives 1.21 J/m².", "The remaining notes are on the crystal's structure and ground state.", "The crystal lies 11 meV per atom above another structure of this formula, one built by analogy with a form of Nd₂Cu₂Cd, in space group Cmmm."]}, "run_times": {"this_property": ["The learned potential PET-OMat, first guess at the structure, which DFT may not use (10 atoms): 9 s on 4 vCPUs (AMD EPYC).", "The learned potential PET-OMat, screening and relaxations of candidate slabs, 3 runs (at most 96 atoms): from 34 s (1 face) to 4.0 min (11 faces) on 16 vCPUs (AMD EPYC), summing to 5.2 min.", "r²SCAN relaxation in a fixed cell, 5 runs (spin-polarised, cell with vacuum): from 60 s (20 atoms, 50 k-points, 4 steps) to 3.9 min (40 atoms, 30 k-points, 5 steps) on 16 vCPUs, summing to 11 min.", "r²SCAN single point, 9 runs (spin-polarised): from 64 s (10 atoms, 1,080 k-points) to 4.4 min (20 atoms, 90 k-points, cell with vacuum) on 16 vCPUs, summing to 21 min.", "Together these used 10 vCPU-hours.", "These runs were for 5 cuts of its faces together."]}}